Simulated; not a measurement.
{"formula": "Ge5SbTe7", "space_group": "Cm", "property": "orbital make-up of the electronic states", "method": {"name": "r²SCAN+rVV10, with Löwdin's projections of the states", "program": "our DFT code", "known_error": "In our tests on 61 crystals, our DFT code and VASP agreed within 0.05 eV on a centre and 1 point on a share nine times in ten, but another choice of orbitals often changes a share by 10 to 60% of itself, and typically moves a centre by 0.1 eV, or by 0.3 for an early metal's d and 0.7 for a metal's p."}, "notes": ["Our DFT code projects the states on free atoms' orbitals, made orthogonal by Löwdin's method, and our own script averages over energy, so counts and shares are approximate.", "A shell's centre is the mean energy of the middle 80% of its filled states, over all its element's atoms, and its marks are the means around their 10% and 90% points. Its count includes its share of the bonds, so a formally empty shell has one too.", "Energies are from the Fermi level, and states are counted down to −17 eV. A shell may have gaps between its marks, so its centre is a mean and needn't be a level. Weight in a distant band can pull a mark far out, and the centre too.", "Densities of states are of both spins, and are converged to about 5%, except beside narrow peaks and in dips. Those at the Fermi level are averaged over about 0.1 eV, so beside a steep edge they take in its tail.", "The rest of the states lies in shells that aren't named, such as most elements' outer s, or in no orbital, as between the atoms.", "These states are calculated without spin–orbit coupling, which would split Sb 5p and Te 5p."], "values": {"filled_shells": {"Ge 4s": {"electrons_per_atom": 1.8, "centre_eV": -7.42, "lower_mark_eV": -11.5, "upper_mark_eV": -1.2}, "Ge 4p": {"electrons_per_atom": 2.3, "centre_eV": null, "lower_mark_eV": null, "upper_mark_eV": -1.2}, "Sb 5s": {"electrons_per_atom": 1.9, "centre_eV": -9.06, "lower_mark_eV": -12.5, "upper_mark_eV": -3.0}, "Sb 5p": {"electrons_per_atom": 2.8, "centre_eV": -3.58, "lower_mark_eV": null, "upper_mark_eV": -1.3}, "Te 5s": {"electrons_per_atom": 1.8, "centre_eV": -11.2, "lower_mark_eV": -12.7, "upper_mark_eV": -6.3}, "Te 5p": {"electrons_per_atom": 4.1, "centre_eV": -2.8, "lower_mark_eV": -6.7, "upper_mark_eV": -0.6}}, "states_at_the_fermi_level_per_eV_per_atom": 0.41, "mean_states_per_eV_per_atom_in_ranges_from_the_fermi_level": {"−1.5 to 0 eV": 0.56, "−0.3 to 0 eV": 0.5, "0 to 0.3 eV": 0.25, "0 to 1.5 eV": 0.25}, "shares_at_the_fermi_level_percent": {"Te 5p": 65, "Ge 4s": 19, "Ge 4p": 9, "Sb 5p": 2, "Te 5s": 1, "Sb 5s": 1, "the rest": 3}, "states_at_the_fermi_level_per_eV_per_atom_of_its_element": {"Ge 4s": 0.21, "Ge 4p": 0.1, "Sb 5s": 0.032, "Sb 5p": 0.13, "Te 5s": 0.011, "Te 5p": 0.5}}, "structure": {"cell": {"a": 13.986, "b": 4.126, "c": 25.34, "beta": 92.38}, "sites": [["Ge", "2a", 0, 0, 0], ["Ge", "2a", -0.0019, 0, 0.3467], ["Ge", "2a", 0.1555, 0, 0.7847], ["Ge", "2a", 0.1744, 0, 0.5656], ["Ge", "2a", 0.2779, 0, 0.2761], ["Ge", "2a", 0.2804, 0, 0.06], ["Ge", "2a", 0.4405, 0, 0.8441], ["Ge", "2a", 0.4612, 0, 0.497], ["Ge", "2a", 0.7227, 0, 0.4135], ["Ge", "2a", 0.7266, 0, 0.9187], ["Sb", "2a", 0.5396, 0, 0.1708], ["Sb", "2a", 0.889, 0, 0.6428], ["Te", "2a", 0.0838, 0, 0.4603], ["Te", "2a", 0.0984, 0, 0.8892], ["Te", "2a", 0.1897, 0, 0.1688], ["Te", "2a", 0.2535, 0, 0.6732], ["Te", "2a", 0.3516, 0, 0.3879], ["Te", "2a", 0.3769, 0, 0.962], ["Te", "2a", 0.5342, 0, 0.7499], ["Te", "2a", 0.5482, 0, 0.5994], ["Te", "2a", 0.6234, 0, 0.3157], ["Te", "2a", 0.6562, 0, 0.0259], ["Te", "2a", 0.8157, 0, 0.5344], ["Te", "2a", 0.8203, 0, 0.8127], ["Te", "2a", 0.9008, 0, 0.248], ["Te", "2a", 0.9265, 0, 0.1006]], "relaxed_in": "r²SCAN+rVV10", "starting_structure": "a calculated one from the Alexandria database"}, "ground_state": {"method": "r²SCAN+rVV10", "program": "our DFT code", "energy_above_hull_meV_per_atom": 59, "magnetic_order": "none"}, "notes_on_the_results": {"notes": ["Part of Ge 4p lies far down, among the s bands, which pull its lower mark down to −10.8 eV, and can pull its centre too, which comes out at −3.84 eV, so neither is given as a value.", "Part of Sb 5p lies far down, among the s bands, which pull its lower mark down to −8.8 eV, so that isn't given as a value.", "Within 1.5 eV of the Fermi level the density of states, per eV and atom and averaged over about 0.1 eV, is highest (0.70) at −1.40 eV. Within 1.5 eV of the Fermi level it is lowest (0.067) at +1.00 eV."]}, "run_times": {"this_property": ["Our DFT code, r²SCAN+rVV10 single point with density of states (26 atoms, 243 k-points, 867-point k-mesh for the density of states): 12 min on 16 vCPUs (AMD EPYC)."]}}